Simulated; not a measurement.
{"property": "adsorption energy", "adsorbate": "PF3", "adsorbate_name": "phosphorus trifluoride", "adsorbate_formula": "F3P", "surface": "bare Cu(111)", "series": ["Adsorption of compounds of P on bare Cu(111), changing the ligands", "Adsorption of the compounds MF3 on bare Cu(111), changing the central atom M", "Adsorption of PF3 on the metals, nitrides and oxides that meet in selective deposition, changing the surface"], "definition": "The energy of the slab with one adsorbate, less those of the relaxed clean slab and the free adsorbate, so that a negative one means binding. It has no zero-point, thermal or spin–orbit term.", "method": "Plane-wave PAW DFT, with a dipole correction and Gaussian smearing of 0.2 eV, extrapolated to none. r²SCAN+rVV10 relaxed the slabs at a cutoff of 570 eV with a shifted 2×2 mesh, and their energies are single points with a shifted 4×4 mesh. rev-vdW-DF2 and vdW-DF2 each relaxed the lowest structure and its references again, with no search of its own (so a looser form may be lower in it) and with the slab scaled to its own lattice, at 510 eV (570 for vdW-DF2). The free adsorbate is in a box, at Γ with 0.01 eV of smearing. The DFT code's cutoffs are the middle of a smooth edge, and its single points have its search for lower electronic states. The slab's runs have no spin.", "slab": "The slab was cut from the bulk crystal, with 4 atomic layers. The lowest 2 are held at the bulk's places. Its cell has 64 Cu, and one adsorbate on one side, which is 1.14 per nm².", "search": "The learned potential PET-MAD with D3 and another learned potential proposed poses from 208 starts and 48 further moves. DFT took a few steps in 10 trials, and went on to relax 5. The search was for the whole molecule, and didn't look for its reactions, whose products may lie much lower. Starts were put in contact, so a barrier may lie between the gas and a structure here.", "known_errors": "Against 16 measured energies of NH₃ and small organic molecules on Cu, Ag, Au and Pt, r²SCAN+rVV10 failed our check. It missed them by 0.22 eV on average (31% of their mean), always binding too strongly, and changes between like cases by 0.22 eV (42%). The other methods' errors in the energies were 11% in rev-vdW-DF2, 34% in vdW-DF2 and 55% in RPBE (4 cases). None of those adsorbates had F or P. Against the RPA on its own structures, on Cu, Ru, Mo and TiN, r²SCAN+rVV10 bound molecules more strongly by 0.42 eV on average (44%, in 38 cases), and atoms and radicals by 0.45 eV (12%, in 17). rev-vdW-DF2 did so by 21% and 13%. In 70 random cases, two searches that were at least as thorough as this one differed by over 0.05 eV in five (by up to 1.2 eV, or about 50%), and in a sixth only one of them found a minimum with the molecule whole. So a lower structure is missed in a few per cent or more. In 25 cases, 1.3 to 2 times the area moved the energy by 0.02 eV on average (1%), and 0.19 at most. On ten metallic faces two more held layers moved CO's and O's energies by 0.06 eV on average (2%), and by 0.13 at most.", "adsorption_energy_eV": {"r²SCAN+rVV10": -1.04, "rev-vdW-DF2": -0.69, "vdW-DF2": -0.25}, "agreement": "The 3 functionals agree on the sign. They span 0.79 eV, or 76% of r²SCAN+rVV10's value.", "log10_of_the_desorption_rate_per_s": {"about": "Only an estimate, which takes the binding energy for the barrier. Its prefactor of 1e16 per second is assumed, and could be off by two or three powers of ten. Each 0.1 eV of error in the energy is about another, and r²SCAN+rVV10 mostly binds too strongly, so the true rate is probably higher, and may lie outside the range. A reaction may come first.", "150 °C": {"r²SCAN+rVV10": 4, "range_over_the_functionals": [4, 13]}, "300 °C": {"r²SCAN+rVV10": 7, "range_over_the_functionals": [7, 14]}}, "in_r²SCAN+rVV10": {"geometry": {"about": "A bond here is a distance within 0.4 Å of the sum of two covalent radii, or 0.3 Å with H.", "binding": "Its P is bonded to 1 Cu of the surface.", "bonds_to_the_surface": {"adsorbate P (which had bonds to 3 F) to surface Cu": {"ang": [2.14], "bond_index_ICOBI": [0.4]}}, "height_of_its_lowest_P_over_the_outermost_Cu_ang": 2.23, "its_most_changed_bonds_free_and_adsorbed_ang": {"P–F": [[1.573, 1.56], [1.573, 1.56], [1.573, 1.56]]}, "angles_free_and_adsorbed_deg": {"at its bonded P": [[97.5, 97.6, 97.6], [98.0, 98.1, 98.2]]}, "largest_move_in_the_slab_but_for_H_ang": {"Cu": 0.09}, "shortest_distance_to_its_periodic_images_ang": 8.09}, "parts_of_the_energy_eV": {"straining_the_slab": 0.03, "straining_the_adsorbate": 0.01, "joining_the_two_in_those_shapes": -1.08}, "rVV10's_term_within_the_whole_eV": -0.27, "bader_charges_e": {"net_on_the_adsorbate's_atoms": -0.02, "at_its_closest_bonds_before_and_after": {"adsorbate P (which had bonds to 3 F)": [2.46, 2.46], "surface Cu": [-0.03, -0.01]}}, "dipole_of_the_free_adsorbate_debye": 0.85, "work_function_clean_and_covered_eV": [4.93, 4.84], "d_band_centre_of_the_clean_site_from_the_fermi_level_eV": {"Cu": -2.6}, "vibrations": {"about": "Harmonic and unscaled. The slab is fixed but for atoms bonded to the adsorbate (unless 6.5 or more times as heavy as their partner), so some modes are partly the slab's. The zero-point change is with all of it fixed. The adsorbed list has only modes with over 12% of their kinetic energy on the adsorbate. Modes against the surface are rough, and those under 100 cm⁻¹ aren't listed.", "free_per_cm": [872, 840, 840, 476, 339, 339], "adsorbed_per_cm": [865, 864, 852, 498, 352, 350, 259, 180, 178, 139, 139], "change_of_zero_point_energy_on_adsorption_eV": 0.04}, "other_relaxed_structures": [{"binding": "No atom of it is within bonding distance of the surface, and it has no ordinary hydrogen bond.", "energy_from_the_same_zero_eV": -0.25}], "structure": {"about": "In Å, from the slab's nearest atom, with z along the outward normal.", "cell_ang": [[10.07, 0.0, 0.0], [-5.035, 8.721, 0.0], [0.0, 0.0, 23.0]], "adsorbate": ["P 0.01 0.00 2.14", "F -1.35 -0.03 2.91", "F 0.71 -1.17 2.90", "F 0.67 1.19 2.90"], "nearest_atoms_of_the_slab": ["Cu 0.00 0.00 0.00", "Cu 1.27 -2.20 -0.10", "Cu 1.27 2.20 -0.10", "Cu -2.54 0.00 -0.10", "Cu 2.54 0.00 -0.10", "Cu -1.27 -2.20 -0.10", "Cu -1.27 2.20 -0.10", "Cu 3.78 -2.18 -0.09", "Cu 0.00 4.37 -0.09", "Cu -3.78 -2.18 -0.09"]}}, "as_the_other_functionals_relaxed_it": {"rev-vdW-DF2": {"lattice_longer_by_percent": 1.3, "bond_from_its_P_to_Cu_ang": 2.19}, "vdW-DF2": {"lattice_longer_by_percent": 5.4, "bond_from_its_P_to_Cu_ang": 2.32}}, "orbital_levels_from_the_vacuum_eV": {"about": "An empty level within 1.2 eV of the vacuum is left out.", "r²SCAN+rVV10": {"free_adsorbate": {"highest_filled": -8.09}}}, "runs_below": "They are those on the slab with its adsorbate, and any that ran out of memory. The references' had like inputs, and are left out with their warnings. The first steps were stopped after six on purpose, which the DFT code can call a failure.", "run_times": ["relaxations with a learned potential, and not DFT (68 atoms): 19 s on one shared H100.", "search for poses with the learned potential PET-MAD-S 1.6.0 and D3 (68 atoms): 924 s on 16 vCPUs (AMD EPYC).", "r²SCAN+rVV10 first steps from several poses in the DFT code, 3 runs (68 atoms): 399 to 774 s each on 8 vCPUs (AMD EPYC).", "r²SCAN+rVV10 relaxation, 4 runs (68 atoms): 72 to 245 s each on 8 vCPUs (AMD EPYC).", "r²SCAN+rVV10 forces at displaced structures, for vibrations, in the DFT code (68 atoms): 1,759 s on 8 vCPUs (AMD EPYC).", "r²SCAN+rVV10 single point, 4 runs (68 atoms): 416 to 989 s each on 8 vCPUs (AMD EPYC, Intel Xeon).", "rev-vdW-DF2 relaxation (68 atoms): 77 s on 8 vCPUs (AMD EPYC).", "rev-vdW-DF2 single point (68 atoms): 70 s on 16 vCPUs (AMD EPYC).", "vdW-DF2 relaxation (68 atoms): 184 s on 8 vCPUs (AMD EPYC).", "vdW-DF2 single point (68 atoms): 95 s on 16 vCPUs (AMD EPYC)."]}